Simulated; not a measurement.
{"what": "The passage of one Cl atom through graphene with a 21.8° tilt boundary of pentagons and heptagons.", "series": ["Non-metal atoms through graphene with a 21.8° tilt boundary of pentagons and heptagons (the atom changes)", "Cl atoms through openings in graphene (the opening changes)"], "method": "Plane-wave PAW DFT in VASP 6.6.1, with Gaussian smearing of 0.05 eV, and a correction of the energy for the cell's dipole. Structures, and every value that names no other method, are from r²SCAN+rVV10 on a shifted 2×2 k-mesh, at its own lattice constant. Structures, paths and vibrations are on quicker settings (450 eV, coarser grids and softer datasets), and the values under energies are single points at 500 eV. At each minimum and top the next lower total moment was tried too. So was the next higher, if the free guest and the empty sheet have that much, if moments were opposed, or if the gap for turning a spin was under 1.2 eV. Where a low-lying state had two or more unpaired electrons on separate atoms, one start with those opposed was tried as well. The values of HSE06+D3(BJ), rev-vdW-DF2, RPBE+D3(0) are single points at those structures, from r²SCAN+rVV10's lowest spin state and any of another total within 0.4 eV, and not their own minima or saddles. D3 is added by the library dftd3, with no three-body term. Each value under energies includes the change that r²SCAN+rVV10 gave on a shifted 4×4 k-mesh. The periodic cell is neutral, with one guest, and the sheet free-standing, with no substrate or field. Spin is collinear, with no spin–orbit coupling. Energies are static, with no zero-point or thermal terms, except where they say so.", "search": "The learned potential PET-MAD-S 1.6 proposed the structures: it dropped the atom on up to ten spots of each face (or of one, where they're alike) and put it at 16 random places in the sheet, all within 2.3 Å of the defect's middle, and relaxed 13 ways through, of which 1 had its minima relaxed in DFT. The minima and tops given here were then relaxed in r²SCAN+rVV10, with every atom free and the cell fixed, by our own optimiser. A hop's images were roughly relaxed across it, each with a spring to its proposed place, and its saddle was then converged with no spring. A saddle's order was tested only in the guest's own vibrations. The atom was also dropped into the widest channel in r²SCAN+rVV10 itself, and straight over the potential's best landing if that lay within the sheet and no other drop had reached it. The path is the lowest over all those hops, which may be joined through copies by symmetry. Hops that looked far lower than the highest weren't climbed. No path was tried on which the atom stays behind in place of one of the sheet's, or carries one away, so a lower route may exist.", "lab_check": "This kind missed its only measured barrier: r²SCAN+rVV10 gives 4.2 eV for H through flat graphene, four times the 1.0 eV that one lab infers for it (Sun et al., arXiv:1912.09220), perhaps of another process. H's binding to graphene is within 3% of a value inferred from its lifetime on graphite, and Si's bond in graphene's vacancy within 4% of its imaged length. Six of seven observed sites or moments are right. The exception is H on h-BN, which is seen on B in a thin film, and here rests unbonded. Nothing is checked for the chalcogenides, or for a barrier at a defect.", "known_errors": "The search can miss a lower path or minimum. Two random cases that were searched again, harder and from another seed, gave the same within 1 meV, which is too few to say how often. The cell's size is still untested for atoms. The other functionals are at the main one's lattice constant, so part of their spread is strain. In graphene and h-BN, RPBE gains about 0.8 eV for each Å by which the sheet's bonds lengthen in all, which can be most of a low barrier, and rev-vdW-DF2 a third of that. ", "definitions": "A minimum counts if the guest has pulled none of the sheet's atoms from its place and lies within 3.1 Å of the defect's axis, or else only where no other was found. A landing is the lowest such one that an atom dropped from that side relaxed into, which can lie within the sheet, or any lower one on the paths at over 0.5 Å from the middle on that side, if the way from there has the same top. A barrier is the path's top over that landing, so it leaves out the energy to get away again afterwards. The binding energy is the free atom's and the empty sheet's, less that of the deepest minimum that counts, which needn't lie on the path. A height is over the sheet's middle plane, as that lies about the atom. ", "doubts": ["Some of these results are doubtful; see the notes after them."], "empty_sheet": {"cell": "C96", "lattice_constant_A": 2.456, "faces_are_alike": true, "widest_straight_channel_radius_to_the_nuclei_A": 1.54, "cell_moment_muB": 0, "about": "The cell holds two opposed boundaries, 9.7 Å apart. Its sides were relaxed beforehand in another program (our DFT code), and scaled to this lattice constant."}, "free_atom_moment_muB": {"r²SCAN+rVV10": 1.0, "HSE06+D3(BJ)": 1.0, "rev-vdW-DF2": 1.0, "RPBE+D3(0)": 1.0}, "outcome": "In r²SCAN+rVV10 the top lies 7.7 eV over the free atom, so a landed atom leaves the sheet more easily than it passes, unless leaving has as high a barrier, which wasn't calculated.", "energies": {"barrier_from_above_eV": {"r²SCAN+rVV10": 8.6, "HSE06+D3(BJ)": 8.65, "rev-vdW-DF2": 8.25, "RPBE+D3(0)": 8.27}, "binding_energy_eV": {"r²SCAN+rVV10": 0.95, "HSE06+D3(BJ)": 0.81, "rev-vdW-DF2": 1.18, "RPBE+D3(0)": 1.06}, "top_over_the_free_atom_eV": {"r²SCAN+rVV10": 7.66, "HSE06+D3(BJ)": 7.84, "rev-vdW-DF2": 7.07, "RPBE+D3(0)": 7.21}, "deepest_minimum_over_half_a_molecule_of_Cl₂_eV": {"r²SCAN+rVV10": 0.34, "HSE06+D3(BJ)": 0.51, "rev-vdW-DF2": 0.24, "RPBE+D3(0)": 0.24}, "top_over_half_a_molecule_of_Cl₂_eV": {"r²SCAN+rVV10": 8.95, "HSE06+D3(BJ)": 9.16, "rev-vdW-DF2": 8.49, "RPBE+D3(0)": 8.51}, "deepest_minimum_over_an_adatom_on_the_perfect_sheet_eV": {"r²SCAN+rVV10": -0.06, "HSE06+D3(BJ)": -0.13, "rev-vdW-DF2": -0.11, "RPBE+D3(0)": -0.07}, "top_over_an_adatom_on_the_perfect_sheet_eV": {"r²SCAN+rVV10": 8.54, "HSE06+D3(BJ)": 8.52, "rev-vdW-DF2": 8.14, "RPBE+D3(0)": 8.21}}, "the_guest's_vibrations_per_cm": {"about": "Harmonic, and negative where imaginary. The sheet is held still, so the top's lowest, which is taken as the one along the path, can be real. Those under about 100, or 200 for H, are within the noise.", "at_the_landing_from_above": [100, 130, 199], "at_the_top": [-247, 524, 754]}, "what_zero_point_energy_would_add_to_the_barrier_eV": 0.05, "rates": {"about": "Passages a second of an atom at the upper landing, by harmonic transition-state theory with no tunnelling: the prefactor times exp(−barrier/kT). The prefactor has only the guest's own vibrations and zero-point energy, with the sheet held still and soft or imaginary modes taken as at least 50 cm⁻¹, so it's rough, by a factor of ten or more. It leaves out getting away on the far side, and the atom's leaving, pairing or etching the sheet by easier ways.", "at_25_C": {"log10_of_the_prefactor_per_s": 11.0, "log10_of_the_rate_per_s": {"r²SCAN+rVV10": -134.4, "HSE06+D3(BJ)": -135.2, "rev-vdW-DF2": -128.5, "RPBE+D3(0)": -128.8}, "spread_in_decades": 6.8}, "at_400_C": {"log10_of_the_prefactor_per_s": 11.2, "log10_of_the_rate_per_s": {"r²SCAN+rVV10": -53.2, "HSE06+D3(BJ)": -53.5, "rev-vdW-DF2": -50.5, "RPBE+D3(0)": -50.7}, "spread_in_decades": 3.0}}, "landing_from_above": {"height_A": 2.33, "nearest_neighbours_A": {"C": [2.03]}, "moment_in_the_guest's_paw_sphere_muB": 0.0, "guest_bader_charge_e": -0.35, "largest_move_of_a_sheet_atom_A": 0.63, "cell_moment_muB": 0}, "top_of_the_path": {"height_A": -0.17, "nearest_neighbours_A": {"C": [1.59, 1.62]}, "moment_in_the_guest's_paw_sphere_muB": 0.0, "guest_bader_charge_e": -0.14, "largest_move_of_a_sheet_atom_A": 1.76, "sheet_bonds_opened": ["C–C from 1.49 to 2.92 Å"], "cell_moment_muB": 0, "energy_of_deforming_the_sheet_alone_eV": 7.89}, "path": {"about": "From above to below, in r²SCAN+rVV10 on the quicker settings and the coarser mesh. Energies count from the landing from above, and the images' include the smearing's entropy. Images are only roughly relaxed, on springs, and can lie a few per cent over a saddle. Of two humps in a hop that mirror each other only one was climbed.", "steps": [{"minimum_eV": 0.0, "height_A": 2.33, "nearest_neighbours_A": {"C": [2.03]}}, {"hop": "climbed", "top_eV": 8.55, "images_height_A": [2.33, 2.71, 2.87, 2.87, 2.75, 2.46, 1.99, 1.51, 1.33, 0.99, 0.51, -0.17, -0.59, -1.12, -1.6, -1.98, -2.35, -2.68, -2.81, -2.81, -2.61, -2.24], "images_eV": [0.0, 0.06, 0.11, 0.17, 0.14, 0.28, 1.26, 3.81, 4.7, 5.82, 7.29, 8.55, 7.47, 4.64, 3.66, 1.07, 0.3, 0.13, 0.15, 0.12, 0.06, 0.0], "images_cell_moment_muB": [0.0, 1.0, 1.0, 0.8, 0.8, 0.0, 0.9, 0.0, 0.0, 0.0, 0.0, 0.0, 0.0, 0.0, 1.0, 0.8, 0.0, 0.8, 0.7, 0.9, 1.0, 0.0]}, {"minimum_eV": 0.0, "height_A": -2.24, "nearest_neighbours_A": {"C": [2.03]}}], "crosses_this_far_from_the_axis_A": 0.8}, "structures": {"about": "Cartesian positions in Å, from r²SCAN+rVV10, of the guest and then of 30 of the sheet's atoms about its way.", "cell": [[13.058, 0.0, 0.0], [0.0, 19.357, 0.0], [0.0, 0.0, 14.0]], "empty": ["C -3.27 2.38 0.03", "C -2.79 1.11 0.04", "C -1.43 0.72 0.04", "C 0.95 1.39 0.03", "C -0.44 1.71 0.03", "C 5.10 -0.72 0.04", "C 1.84 2.52 0.02", "C 1.38 3.87 0.01", "C -2.31 3.41 0.01", "C -0.92 3.08 0.02", "C 0.00 4.16 0.01", "C 3.74 -1.11 0.04", "C 3.26 2.38 0.03", "C 3.26 -2.38 0.03", "C 4.22 -3.41 0.02", "C -2.31 -3.41 0.02", "C 2.89 0.00 0.04", "C 1.50 0.00 0.03", "C 3.74 1.11 0.04", "C 5.10 0.72 0.04", "C 1.84 -2.52 0.02", "C -0.44 -1.71 0.03", "C 0.95 -1.39 0.03", "C -0.92 -3.08 0.02", "C 0.00 -4.16 0.01", "C 1.38 -3.87 0.01", "C -1.43 -0.72 0.04", "C -3.64 0.00 0.04", "C -2.79 -1.11 0.04", "C -3.27 -2.38 0.03"], "landing_from_above": ["Cl -1.20 -0.68 2.68", "C -3.27 2.37 0.10", "C -2.78 1.10 0.27", "C -1.43 0.74 0.34", "C 0.95 1.38 0.18", "C -0.45 1.71 0.20", "C 5.09 -0.73 0.15", "C 1.84 2.52 0.13", "C 1.38 3.87 0.04", "C -2.31 3.40 0.03", "C -0.92 3.08 0.07", "C 0.00 4.16 0.01", "C 3.74 -1.11 0.15", "C 3.26 2.38 0.14", "C 3.25 -2.38 0.07", "C 4.21 -3.41 0.01", "C -2.31 -3.41 0.20", "C 2.89 0.00 0.20", "C 1.50 0.01 0.20", "C 3.74 1.11 0.19", "C 5.10 0.72 0.17", "C 1.84 -2.52 0.06", "C -0.43 -1.72 0.25", "C 0.94 -1.38 0.15", "C -0.92 -3.08 0.16", "C 0.00 -4.15 0.02", "C 1.38 -3.86 0.00", "C -1.41 -0.72 0.66", "C -3.64 -0.01 0.35", "C -2.81 -1.11 0.49", "C -3.28 -2.37 0.31"], "top_of_the_path": ["Cl 0.71 -0.41 -1.21", "C -3.21 2.37 -0.31", "C -2.75 1.09 -0.55", "C -1.41 0.70 -0.83", "C 1.09 1.81 -1.17", "C -0.39 1.82 -0.88", "C 5.06 -0.70 -0.60", "C 1.98 2.81 -0.75", "C 1.46 4.04 -0.30", "C -2.27 3.43 -0.25", "C -0.87 3.15 -0.49", "C 0.05 4.24 -0.26", "C 3.72 -1.05 -0.98", "C 3.38 2.54 -0.66", "C 3.20 -2.40 -0.81", "C 4.14 -3.40 -0.38", "C -2.43 -3.52 -0.22", "C 3.10 0.23 -1.30", "C 1.84 0.66 -1.57", "C 3.92 1.27 -0.91", "C 5.18 0.77 -0.54", "C 1.80 -2.81 -0.91", "C -0.66 -2.06 -0.97", "C 0.72 -2.03 -1.33", "C -1.07 -3.31 -0.51", "C -0.07 -4.32 -0.32", "C 1.34 -4.06 -0.46", "C -1.51 -0.85 -0.87", "C -3.63 -0.02 -0.46", "C -2.84 -1.17 -0.58", "C -3.34 -2.43 -0.31"]}, "notes_on_the_results": {"doubts": ["1 of the proposed minima didn't relax in DFT, and could be lower."]}, "run_times": ["r²SCAN+rVV10 relaxations of the perfect sheet's unit in VASP, at eight lattice constants (2 atoms): 292 s on 8 vCPUs (AMD EPYC).", "r²SCAN+rVV10 relaxation in VASP, with any trials of other spin states, 8 runs (96 to 97 atoms): 1,489 to 26,494 s each on 16 vCPUs (AMD EPYC, Intel Xeon).", "a search for resting places and paths, by the learned potential PET-MAD-S 1.6 (97 atoms): 1,614 s on 8 vCPUs (AMD EPYC).", "r²SCAN+rVV10 relaxation of one image across its path, in VASP, 21 runs (97 atoms): 1,315 to 14,048 s each on 16 vCPUs (AMD EPYC, Intel Xeon).", "r²SCAN+rVV10 search for a saddle in VASP, with the guest's vibrations and any trials of other spin states there (97 atoms): 4,503 s on 16 vCPUs (AMD EPYC).", "single points in VASP, with any trials of other spin states, by r²SCAN+rVV10, rev-vdW-DF2, RPBE+D3(0), 3 runs (96 to 97 atoms): 6,090 to 10,227 s each on 16 vCPUs (AMD EPYC, Intel Xeon).", "single points in VASP, with any trials of other spin states, by r²SCAN+rVV10, HSE06+D3(BJ), 3 runs (96 to 97 atoms): 2,837 to 16,440 s each on 32 vCPUs (AMD EPYC).", "single points in VASP, with any trials of other spin states, by r²SCAN+rVV10 (96 atoms): 3,578 s on 16 vCPUs (Intel Xeon).", "the guest's vibrations by finite differences, in r²SCAN+rVV10, in VASP (97 atoms): 1,918 s on 16 vCPUs (AMD EPYC).", "single points in VASP, with any trials of other spin states, by r²SCAN+rVV10, rev-vdW-DF2, RPBE+D3(0), 2 runs (1 to 2 atoms): 232 to 863 s each on 8 vCPUs (AMD EPYC).", "single points in VASP, with any trials of other spin states, by r²SCAN+rVV10, HSE06+D3(BJ), 2 runs (1 to 2 atoms): 174 to 576 s each on 8 vCPUs (AMD EPYC).", "single points in VASP, with any trials of other spin states, by r²SCAN+rVV10 (1 atoms): 139 s on 8 vCPUs (AMD EPYC).", "r²SCAN+rVV10 relaxation in VASP, with any trials of other spin states (2 atoms): 203 s on 8 vCPUs (Intel Xeon)."]}